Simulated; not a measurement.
{"formula": "V2RhPt8", "space_group": "C2/m", "property": "magnetocrystalline anisotropy and orbital moments", "method": {"name": "r²SCAN with spin–orbit coupling, in the projected form, by second variation, summed by tetrahedra", "program": "dft", "known_error": "On 20 ferromagnetic metals in our tests, given their measured structures and orders, it had the measured easy direction for 16 and the anisotropy constant within a factor of two for 10, but another order can reverse its sign. r²SCAN has no unique form for spins that can tilt. On 60 random magnets with small cells, in the DFT code but with smearing, older PAW data and coarser k-meshes, the spin–orbit part in its multicollinear form, which we trust less, differed from the projected form's by a median of 21%, and had the other sign for 6. In the projected form, second variation came within 10% of self-consistent runs for 56 of the 58 of those that had both."}, "notes": ["With so heavy an element, second variation can be a third off a self-consistent result.", "The anisotropy is for 0 K, and includes the dipolar energy. We haven't tested the orbital moments against measurements.", "An element's sites are numbered as they come in the structure.", "The remaining notes are on the crystal's structure and ground state.", "r²SCAN can give a metal moments that are too large, or that the real one lacks, and can choose the wrong order."], "values": {"anisotropy_constant_MJ_per_m3": 3.41, "anisotropy_energy_meV_per_magnetic_atom": 1.7, "easy_axis": "[1 0 −0.30]", "hard_axis": "b", "direction_is_clear_of_the_k_point_error": true, "spin_magnetisation_T": 0.12, "orbital_moments_μB": {"spins along [1 0 −0.30]": {"V": 0.062, "Rh": 0.008, "Pt1": 0.029, "Pt2": 0.043, "Pt3": 0.036, "Pt4": 0.023}, "spins along [0.17 0 1]": {"V": 0.075, "Rh": 0.01, "Pt1": 0.032, "Pt2": 0.045, "Pt3": 0.035, "Pt4": 0.024}}}, "structure": {"cell": {"a": 14.013, "b": 3.882, "c": 6.202, "beta": 105.76}, "sites": [["V", "4i", 0.2751, 0, 0.3542], ["Rh", "2a", 0, 0, 0], ["Pt", "4i", 0.0981, 0, 0.4563], ["Pt", "4i", 0.182, 0, 0.9133], ["Pt", "4i", 0.3559, 0, 0.7962], ["Pt", "4i", 0.4517, 0, 0.2693]], "relaxed_in": "r²SCAN", "starting_structure": "a calculated one from the Alexandria database"}, "ground_state": {"method": "r²SCAN", "program": "dft", "energy_above_hull_meV_per_atom": 45, "magnetic_order": "ferromagnetic"}, "notes_on_the_results": {"notes": ["Spin–orbit coupling is added to the collinear state by second variation. In r²SCAN the spin moments within atomic spheres are V 1.12, Rh −0.25, Pt1 −0.06, Pt2 −0.12, Pt3 −0.06, Pt4 −0.08 μB.", "The easiest direction is [1 0 −0.30]. Spins along [0.17 0 1] cost 1.73 meV per magnetic atom more, and along b, the hardest, 1.82. The barrier between the first two is K = 3.41 MJ/m³, to within about 0.27 from the k-points and how they are summed.", "In meV per magnetic atom, the energy along [0.17 0 1] less that along [1 0 −0.30] is made of +1.46 from spin–orbit coupling in second variation with smearing, +0.27 from removing the smearing and +0.00 from the dipolar fields between the atoms (without a sample's shape). Half the change in each element's spin–orbit energy is V +0.06, Rh +0.04, Pt +0.98. That splits what two elements cause together equally between them, and would add up to the first part if second order were exact.", "Orbital moments are means over a site's atoms, projected on orthogonalised (Löwdin) atomic orbitals, in second variation, and positive where parallel to the atom's spin.", "The anisotropy field 2|K|/M would be 72.2 T and the hardness 17.44, but no field, magnetic hardness or energy product is given as a value where μ₀M is under 0.2 T.", "The dipolar part is summed over the spin density of the run without spin–orbit coupling. It leaves out each atom's field on itself, taking an atom to be all the points that lie nearest to it.", "In its projected form, r²SCAN sees the spin density only along the direction that is being tested, so a tilt of the spins away from that direction has no exchange field.", "The finest k-mesh has 7,290 points. The directions' energies are summed on it by tetrahedra, which have no smearing but converge more slowly with the k-mesh. The density, the spin and orbital moments and the elements' shares have a Gaussian smearing of 0.1 eV. The PAW data and the cutoff, of 627 eV, are the defaults of the DFT code."]}, "run_times": {"this_property": ["r²SCAN single point (11 atoms, 270 k-points, spin-polarised): 78 s on 8 vCPUs (Intel Xeon).", "NumPy and SciPy, dipolar sum over the spin density: 6 s on 8 vCPUs (Intel Xeon).", "r²SCAN single point with force-theorem magnetic anisotropy, continued from the converged state, 2 runs (11 atoms, 270 k-points, spin-polarised): 8.8 min (2,160-point k-mesh for the non-self-consistent bands) and 21 min (7,290-point k-mesh for the non-self-consistent bands) on 8 vCPUs (Intel Xeon).", "Together these used 4.2 vCPU-hours."]}}